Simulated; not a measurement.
{"formula": "Nb2SnC", "space_group": "C2/m", "property": "relaxed structure and formation energy", "method": {"name": "r²SCAN", "program": "dft", "known_error": "On alloys and other crystals with few anions or none in our tests, it missed measured formation enthalpies by 0.05 eV per atom and volumes by 1.5% on average. Its competing phases and elements may have used any of our builds. Put on one zero, their energies agreed within 0.13 meV per atom in nine of ten, but about one magnetic run in fifty ended in another state."}, "notes": ["The values with spin–orbit coupling rest on a further run, with no atom moved. All the others leave it out.", "The hull is built from a list of measured and predicted phases of these elements, in the same method. Most of those were relaxed by a learned potential and then loosely by DFT, which in a few left the potential's cell as it was.", "In our tests the cohesive energies of 22 transition metals missed by 0.4 eV per atom on average, and a compound carries its elements' errors in proportion.", "The states at the Fermi level are averaged over about 0.1 eV.", "r²SCAN puts grey tin, the reference for Sn, about 0.1 eV per atom too far below white tin, the metal (against the real difference in Mehl et al., arXiv:2010.07168). So a metal's formation energy can be about 0.1 eV too high for each Sn atom, as our fit to measured intermetallics also finds, with a wide scatter. That changes its energy above the hull only where elemental Sn is a competing phase."], "values": {"formation_energy_eV_per_atom": -0.432, "energy_above_hull_meV_per_atom": 53, "cohesive_energy_eV_per_atom": 6.37, "band_gap_eV": 0.0, "states_at_fermi_level_per_eV_per_atom": 0.48, "unenhanced_sommerfeld_coefficient_mJ_per_K2_per_mol_of_atoms": 1.14, "density_g_per_cm3": 8.15, "volume_Å3_per_atom": 16.12, "magnetic_order": "none", "formation_energy_with_spin_orbit_eV_per_atom": -0.433, "band_gap_with_spin_orbit_eV": 0.0, "states_at_fermi_level_with_spin_orbit_per_eV_per_atom": 0.48, "dimensions_of_bonding": 3, "is_polar": false, "nearest_neighbours_Å": {"Nb–C": 2.19, "Nb–Sn": 2.97}, "neighbours": {"Nb": "3 C (2 at 2.19 and 1 at 2.20 Å), 9 Nb at 2.97 to 3.23 Å and 3 Sn (2 at 2.97 and 1 at 3.28 Å)", "Sn": "6 Nb (4 at 2.97 and 2 at 3.28 Å) and 6 Sn (2 at 3.18 and 4 at 3.23 Å) [cuboctahedron]", "C": "6 Nb (4 at 2.19 and 2 at 2.20 Å) [CNb₆ octahedron, angles 85 to 95°]"}, "lowest_mixture_of_other_formulas": [{"formula": "Nb6C5", "space_group": "P3_112", "share_of_atoms": 0.55, "formation_energy_eV_per_atom": -0.702, "structure_is_by_analogy": true}, {"formula": "Nb6Sn5", "space_group": "Immm", "share_of_atoms": 0.236, "formation_energy_eV_per_atom": -0.183, "structure_is_from": "the Materials Project"}, {"formula": "NbSn2", "space_group": "Fddd", "share_of_atoms": 0.214, "formation_energy_eV_per_atom": -0.114, "structure_is_from": "the Materials Project"}], "energy_above_that_mixture_meV_per_atom": 21}, "measured": ["Measured on Nb2SnC (MAX phase, P63/mmc): Sommerfeld coefficient 1.43 mJ/(K²·mol of atoms) (low-temperature heat capacity).", "Measured on Nb2SnC (MAX phase, P63/mmc): Sommerfeld coefficient 0.787 mJ/(K²·mol of atoms) (low-temperature heat capacity).", "Measured on Nb2SnC (P63/mmc): band gap 0 eV (a metal, no gap).", "Measured on Nb2SnC (P63/mmc): density 8.4 g/cm³ (theoretical density from lattice parameters).", "Measured on Nb2SnC (P63/mmc): density 8.4 g/cm³."], "structure": {"cell": {"a": 5.63, "b": 3.182, "c": 7.622, "beta": 109.22}, "sites": [["Nb", "4i", 0.2406, 0, 0.6617], ["Sn", "2a", 0, 0, 0], ["C", "2d", 0, 0.5, 0.5]], "relaxed_in": "r²SCAN", "before_relaxation": {"source": "a calculated one from the Alexandria database", "space_group": "C2/m", "cell": {"a": 5.663, "b": 3.199, "c": 7.638, "beta": 108.65}, "sites": [["Nb", "4i", 0.2377, 0, 0.6617], ["Sn", "2a", 0, 0, 0], ["C", "2d", 0, 0.5, 0.5]]}}, "notes_on_the_results": {"notes": ["DFT reaches this structure both by itself and after a learned potential has taken the relaxation's first steps. No distortion of lower symmetry was looked for, except any that an order of spins or orbitals brings, so the crystal may be unstable against one.", "Through its 3 C, Nb shares edges with 3 Nb, and corners with 9 Nb (Nb–C–Nb 93 to 180°). That count leaves out Sn.", "The formation energy is relative to bcc Nb, grey Sn and graphite.", "The crystal lies 53 meV per atom above another structure of this formula, one from the Materials Project in space group P6_3/mmc. That structure has a formation energy of −0.486 eV per atom and 15.9 Å³ per atom, and is listed with 8 atoms in its primitive cell. On its own mesh of k-points, that structure's gap is zero in r²SCAN. The Materials Project or the COD lists a sample in that space group.", "No lower state came from starting with parallel or opposed spins."]}, "run_times": {"relaxation_and_ground_state": ["The learned potential PET-MAD, first guess at the structure, which DFT may not use (4 atoms): 13 s on 4 vCPUs (AMD EPYC).", "r²SCAN single point, 11 runs: from 6 s (4 atoms, 540 k-points, light settings) to 19 s (4 atoms, 540 k-points, spin-polarised, light settings) on 4 vCPUs (Intel Xeon), summing to 2.1 min.", "r²SCAN single point (8 atoms, 288 k-points, spin-polarised, light settings): 8 s on 16 vCPUs (Intel Xeon).", "r²SCAN relaxation, 2 runs (4 atoms): 9 s (243 k-points, 5 steps) and 24 s (576 k-points, 8 steps) on 4 vCPUs (Intel Xeon).", "r²SCAN relaxation (4 atoms, 3,528 k-points, 6 steps): 14 s on 16 vCPUs (AMD EPYC).", "r²SCAN single point with band energies (4 atoms, 720 k-points, bands at 854 k-points): 7 s on 16 vCPUs (Intel Xeon).", "r²SCAN single point with density of states (4 atoms, 2,268 k-points): 25 s on 16 vCPUs (Intel Xeon).", "r²SCAN+SOC single point with density of states (4 atoms, 2,268 k-points): 54 s on 16 vCPUs (Intel Xeon).", "Together these used 40 vCPU-minutes."]}}